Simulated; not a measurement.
{"title": "A matched pair for the selective deposition of Si₃N₄: Si₂Cl₆, with no inhibitor, on H-terminated Si and on SiO₂", "precursor": "Si₂Cl₆ [hexachlorodisilane]", "series": ["Selective deposition: each precursor, with no inhibitor, on two surfaces. The first is Si(100)-(2×1), with one H on each dimer atom, and the second is amorphous SiO₂ with 4.1 OH per nm²"], "method": "Plane-wave PAW DFT, on periodic slabs. Learned potentials quenched any glass and proposed the poses and paths, and r²SCAN+rVV10 refined the lowest, so it gives the structures, bond lengths and charges. The other functionals' energies are single points on those structures, with hybrids only where the slab has a gap. A lower pose or path may exist, and only a few sorts of first reaction were searched.", "known_errors": "Such calculations failed our test of whether they predict a measured selectivity. A kinetic rule, which we fixed beforehand, turned their energies into a call of growth on one surface, on the other, or with no selectivity. It was right for 22 of 50 published cases (44%), where always saying “no selectivity” is right for 25. Of the 25 selective cases it got 6 and had 3 backwards, and it called 9 of the other 25 selective. Where all the functionals agreed it was right for 19 of 38. On 24 further cases it got 11, as does that same guess. This tests the slabs, the energies and that rule together, and says nothing of any one energy's accuracy. The simpler comparisons of rates that are given here weren't tested themselves, and neither they nor the methods' agreement should be read as a forecast of whether or where a film grows. Each surface is one small, ideal patch, which is taken to stay as it is. A rate is that of the most reactive site that was found, however scarce, so a face with few such sites can seem as reactive as one with many. Steps, grain boundaries, dirt, later reactions, the precursor's decomposition in the gas and the growth of nuclei are left out, so a ratio of first steps' rates isn't a film's selectivity. This method's transition states missed our check against measurements: r²SCAN+rVV10 put 18 of 19, mostly of small molecules on silicon and metals, lower against the gas than experiments do, and was off by 0.38 eV on average (76% of their mean size, or 3.7 decades in a rate at 250 °C), and rev-vdW-DF2 by 0.30 eV (59%). A second check judged r²SCAN+rVV10's mean errors by pass marks that we fixed beforehand. Its measurements are mostly of small molecules, and its desorptions mostly of weakly bound ones, near 200 K. The 55 free-energy barriers to desorption from metals were 22% off, mostly too high, which passes, but is no better than guessing one value for all (rev-vdW-DF2 was 30% off, mostly too low, and misses). Without Au and Ag r²SCAN+rVV10's error is 32%, which would miss. The 31 on bare oxides and graphite were 18% off, which passes (rev-vdW-DF2 was 29% off, and misses). The 20 prefactors of desorption were 1.5 decades off, mostly too high, which only just passes, but is no better than guessing one value for all. The 16 free-energy barriers to a first reaction on metals were 26% off, mostly too low, which misses (rev-vdW-DF2 was 26% off, mostly too low, and misses). The 14 free-energy barriers to a layer's decomposition on metals were 51% off, mostly too high, which misses, and is no better than guessing one value for all (rev-vdW-DF2 was 50% off, and misses). The worst was four times too high, in a perfect layer that left its fragments no free site, and 3 more layers gave no value. The 10 chances that a precursor reacts at a collision were 4.2 decades off, too high in 8, which misses, and is no better than guessing one value for all (rev-vdW-DF2 was 4.0 decades off, too high in 8, and misses). About half of those references are our estimates from the dose that saturates a face, whereas the calculation is for its best site. The 12 chances that H₂ or CH₄ reacts at a collision with a metal were 1.6 decades off, too high in 12, which passes (rev-vdW-DF2 was 1.0 decades off, too high in 10, and passes). The 43 full layers' densities were 27% off, which misses. On metals the outcome was right for 42 of 43 molecules that react on heating, and 18 of 27 that leave whole, which misses. Another 5 of its slowest cases hadn't ended. No rate was checked for a precursor of Mo, Ru or Hf, on a native oxide, or for any precursor on a layer. Our H-terminated Si(100) is taken to keep all its H, but a dimer's loss of H₂ costs only 2.2 eV on average in r²SCAN+rVV10. So a hot face has some bare dimers, whose reactions are left out, and can outweigh those that are given. The SiO₂ slab isn't in its lowest form. The values here count from the slab as it was prepared, unless they say otherwise.", "definitions": "Energies are electronic ones, in eV, with no zero-point term. A binding energy, a top and a reaction energy count from the surface and the molecule apart, and are negative where they lie lower. A reaction's top is its highest saddle, or what stands in for one, and its products may lie higher still. Its barrier is that top above the whole molecule's bound state, as it's given. No barrier was searched between that state and the gas or a path's start, so the desorption barrier is taken as the binding's size. A reaction's values are those of the site where its path was followed, and its product may lie lower at another. A table of the fastest reaction's rates takes each method's own fastest at each temperature. A star marks what is bound to the surface, and ·H a molecule or ligand that has taken up a hydrogen.", "rates": {"about": "Rates are by transition-state theory, from each named method's energies on r²SCAN+rVV10's structures, with a value for each temperature. The spread is the range of the methods' logarithms. rev-vdW-DF2 and optB88-vdW are close kin, so their agreement shows little. Gases are ideal, with their translation, rigid rotation, symmetry number and spin. Calculated vibrations are r²SCAN+rVV10's harmonic ones, of the whole molecule and of the surface's light atoms that it engages. A small imaginary one counts as real, and any under 50 cm⁻¹ is raised to that. Estimated vibrations come from a rule of ours, which turns a gas's rigid motions into soft vibrations and is fitted to calculated ones, so their prefactors are only typical ones. On 919 calculated states, most of them outside that fit, it misses the free energy's thermal part by 12% on average (about 13-fold in a rate at 280 °C), and by far more with bulky ligands, so it's shifted to match a like calculated state where there is one. Every site is taken to cover 0.2 nm², to match the calculated one, to ignore its neighbours and to trap each molecule that strikes it while it's empty. Desorption follows from that by detailed balance. “At once” marks a constant over kT/h, about 10¹³ s⁻¹, where this theory fails and no spread is given. A reaction's rate is how fast an unreacted site is converted for good, if that were its only reaction. A product can fall back until its by-product leaves, or until a further step uses it up, which is assumed to take a second. Only the time that a site spends unreacted is counted, so a rate can exceed that step's. The rate includes the wait for a molecule, so it can't exceed the collisions, and methods that all reach that limit may still differ on the barrier. Tunnelling, other conformers and a weakly bound molecule's free gliding are left out, so the spread isn't the whole error. These are single steps on an ideal face, and not rates of growth.", "celsius": [250, 400, 550], "pressures_Pa": {"precursor": 10}}, "surfaces": {"H-terminated Si": {"is": "Si(100)-(2×1), with one H on each dimer atom", "note": "This is the flat monohydride, whereas a wafer that was last cleaned in HF is rougher and richer in H.", "slab's_band_edges_from_the_vacuum_eV": {"r²SCAN+rVV10": {"highest_filled": -5.24, "lowest_empty": -3.56}, "HSE06-D3(BJ)": {"highest_filled": -5.49, "lowest_empty": -3.37}}}, "SiO₂": {"is": "amorphous SiO₂ with 4.1 OH per nm²", "note": "This is one patch of 1.5 nm² of one glass, whose sites differ from each other and from other patches'. It has strained small rings, and hollows about 5 Å deep.", "slab's_band_edges_from_the_vacuum_eV": {"r²SCAN+rVV10": {"highest_filled": -8.15, "lowest_empty": -1.93}, "HSE06-D3(BJ)": {"highest_filled": -9.09, "lowest_empty": -1.75}}}}, "precursor_on_the_clean_surfaces": {"H-terminated Si": {"cell": "1.18 nm², 80 atoms before the gas, 2×2 k-points and 510 eV", "whole_molecule": {"held_by": "no bond or hydrogen bond, going by distances", "shortest_distances_Å": {"its Si to the face's H": 2.76}, "binding_energy_eV": {"r²SCAN+rVV10": -0.46, "rev-vdW-DF2": -0.46, "optB88-vdW": -0.65, "HSE06-D3(BJ)": -0.7, "ωB97M-V": -0.64, "spread": "0.24 eV (52%)"}, "vibrations": "calculated", "desorption": {"log10_rate_constant_per_second": {"r²SCAN+rVV10": ["at once", "at once", "at once"], "rev-vdW-DF2": ["at once", "at once", "at once"], "optB88-vdW": [12.0, 13.1, "at once"], "HSE06-D3(BJ)": [11.6, 12.8, "at once"], "ωB97M-V": [12.1, "at once", "at once"]}}}, "fastest_reaction_by_r²SCAN+rVV10_at_400_C": {"equation": "Si–H* + Si₂Cl₆ → Si–Cl* + SiH(SiCl₃)Cl₂", "sort": "a swap of its Cl for the hydrogen of the face's Si–H", "lengths_at_its_top_Å": {"Si–H, parting": 1.68, "Si–Cl, forming": 2.65, "Si–H, forming": 1.59}, "barrier_eV": {"r²SCAN+rVV10": 1.5, "rev-vdW-DF2": 1.35, "optB88-vdW": 1.4, "HSE06-D3(BJ)": 1.49, "ωB97M-V": 1.7, "spread": "0.35 eV (23%)"}, "top_eV": {"r²SCAN+rVV10": 1.04, "rev-vdW-DF2": 0.89, "optB88-vdW": 0.75, "HSE06-D3(BJ)": 0.8, "ωB97M-V": 1.05, "spread": "0.30 eV (29%)"}, "reaction_energy_with_the_by_product_in_the_gas_eV": {"r²SCAN+rVV10": 0.04, "rev-vdW-DF2": -0.01, "optB88-vdW": -0.04, "HSE06-D3(BJ)": -0.03, "ωB97M-V": 0.01, "spread": "0.08 eV"}, "desorption_barrier_of_the_by_product_eV": {"r²SCAN+rVV10": 0.38, "rev-vdW-DF2": 0.37, "optB88-vdW": 0.52, "HSE06-D3(BJ)": 0.55, "ωB97M-V": 0.5, "spread": "0.18 eV (47%)"}, "vibrations": "calculated", "log10_prefactor_per_second_at_400_C": 12.7}, "log10_rate_of_the_fastest_reaction_per_site_per_second": {"r²SCAN+rVV10": [-11.4, -9.0, -7.4], "rev-vdW-DF2": [-10.0, -7.9, -6.5], "optB88-vdW": [-8.6, -6.8, -5.6], "HSE06-D3(BJ)": [-9.1, -7.2, -5.9], "ωB97M-V": [-11.5, -9.1, -7.5], "spread": [2.9, 2.3, 1.9]}, "other_reactions": [{"equation": "Si–H* + Si₂Cl₆ → Si–Si(SiCl₃)Cl₂* + HCl", "r²SCAN+rVV10": {"top_eV": 1.42, "reaction_energy_with_the_by_product_in_the_gas_eV": 0.39}}]}, "SiO₂": {"cell": "1.45 nm², 101 atoms before the gas, 1×1 k-points and 540 eV", "whole_molecule": {"held_by": "1 hydrogen bond between its Cl and the face's H", "shortest_distances_Å": {"its Cl to the face's H": 2.35}, "binding_energy_eV": {"r²SCAN+rVV10": -0.77, "rev-vdW-DF2": -0.7, "optB88-vdW": -1.03, "HSE06-D3(BJ)": -0.97, "ωB97M-V": -0.84, "spread": "0.33 eV (43%)"}, "vibrations": "calculated", "desorption": {"log10_prefactor_per_second_at_400_C": 16.7, "log10_rate_constant_per_second": {"r²SCAN+rVV10": [10.6, 12.0, 12.9], "rev-vdW-DF2": [11.4, 12.6, "at once"], "optB88-vdW": [8.2, 10.1, 11.3], "HSE06-D3(BJ)": [8.8, 10.6, 11.7], "ωB97M-V": [10.0, 11.5, 12.5], "spread": [3.2, 2.5, null]}}}, "fastest_reaction_by_r²SCAN+rVV10_at_400_C": {"equation": "O–H* + Si₂Cl₆ → O–Si(SiCl₃)Cl₂* + HCl", "doubts": ["Some of these results are doubtful; see the notes after them."], "sort": "exchange of its Cl with the face's O–H", "lengths_at_its_top_Å": {"O–H, parting": 0.97, "Si–Cl, parting": 2.19, "H–Cl, forming": 2.4, "Si–O, forming": 1.88}, "barrier_eV": {"r²SCAN+rVV10": 0.79, "rev-vdW-DF2": 0.81, "optB88-vdW": 0.9, "HSE06-D3(BJ)": 0.92, "ωB97M-V": 0.86, "spread": "0.13 eV (16%)"}, "top_eV": {"r²SCAN+rVV10": 0.02, "rev-vdW-DF2": 0.12, "optB88-vdW": -0.13, "HSE06-D3(BJ)": -0.05, "ωB97M-V": 0.02, "spread": "0.25 eV"}, "reaction_energy_with_the_by_product_in_the_gas_eV": {"r²SCAN+rVV10": -0.55, "rev-vdW-DF2": -0.49, "optB88-vdW": -0.77, "HSE06-D3(BJ)": -0.67, "ωB97M-V": -0.65, "spread": "0.28 eV (51%)"}, "desorption_barrier_of_the_by_product_eV": {"r²SCAN+rVV10": 0.39, "rev-vdW-DF2": 0.37, "optB88-vdW": 0.41, "HSE06-D3(BJ)": 0.4, "ωB97M-V": 0.33, "spread": "0.08 eV (21%)"}, "vibrations": "calculated", "log10_prefactor_per_second_at_400_C": 11.4, "notes_on_the_results": {"doubts": ["Its saddle is very loose, or another motion's."]}}, "log10_rate_of_the_fastest_reaction_per_site_per_second": {"r²SCAN+rVV10": [-2.5, -2.3, -2.1], "rev-vdW-DF2": [-3.4, -3.0, -2.7], "optB88-vdW": [-1.0, -1.2, -1.2], "HSE06-D3(BJ)": [-1.8, -1.8, -1.7], "ωB97M-V": [-2.5, -2.3, -2.1], "spread": [2.4, 1.8, 1.5]}, "other_reactions": [{"equation": "O–H* + Si₂Cl₆ → O–SiCl₃* + SiHCl₃", "doubts": ["Some of these results are doubtful; see the notes after them."], "r²SCAN+rVV10": {"top_eV": 0.93, "reaction_energy_with_the_by_product_in_the_gas_eV": -1.41, "the_same_with_the_product_settled_to_a_lower_form_which_the_rates_do_not_use_eV": -1.55}, "notes_on_the_results": {"doubts": ["Another proposed path, which might be lower, came to nothing in DFT."]}}]}}, "comparison": {"about": "These are calculated steps on ideal slabs, and no forecast of whether or where a film grows, even where the methods agree. A rule that we built on such steps called 22 of 50 published cases of selective deposition rightly (44%), where always saying “no selectivity” gets 25. What follows comes from the same states as the rates above. The precursor's uptake is how often an empty site gains it for at least a second. Where the bound molecule stays that long, every collision is assumed to count, less any that a calculated saddle before that state turns back. Otherwise it's the collisions times the chance of its likeliest reaction that leaves its central atom there. It has a range where a product can fall back or carry that atom off, or where the whole molecule, if it ignored its neighbours, would fill most sites but leaves within a second, as the further step that uses that state up takes a second or no time. Where r²SCAN+rVV10 has a by-product leave within that second, its calculated exit is the further step, and gives no range.", "log10_of_the_precursor's_uptake_on_H-terminated Si_over_that_on_SiO₂": {"r²SCAN+rVV10": ["-12.1 to -8.9", "-9.1 to -6.7", "-7.3 to -5.3"], "rev-vdW-DF2": ["-9.7 to -6.6", "-7.3 to -4.9", "-5.8 to -3.8"], "optB88-vdW": ["-10.8 to -7.5", "-8.2 to -5.6", "-6.5 to -4.4"], "HSE06-D3(BJ)": ["-10.4 to -7.3", "-7.8 to -5.4", "-6.2 to -4.2"], "ωB97M-V": ["-12.4 to -9.0", "-9.4 to -6.8", "-7.5 to -5.3"], "spread": [2.7, 2.1, 1.7]}, "at_400_C": "By r²SCAN+rVV10, on H-terminated Si the precursor is taken up by reacting (Si–H* + Si₂Cl₆ → Si–Si(SiCl₃)Cl₂* + HCl), at under 10^-10 s⁻¹, or at about 10^-9 s⁻¹ if the product of another path (Si–H* + Si₂Cl₆ → Si–Cl* + SiH(SiCl₃)Cl₂), which can fall back or desorb, is used up at once. On H-terminated Si every H is taken to stay, but some may leave as H₂ at this temperature, and the uptake at the freed atoms, which is left out, could be far faster and so overturn any lead of the other face's. On SiO₂ the precursor is taken up by reacting (O–H* + Si₂Cl₆ → O–Si(SiCl₃)Cl₂* + HCl), at about 10^-2 s⁻¹. On SiO₂ that reaction may have an easier way than the one that is given, so the rate may be too low. Its calculated uptake is at least tenfold faster on SiO₂ by all 5 methods."}, "run_times": {"about": "Measured hours of all the calculations that this pair draws on, most of which other records share. A card is a GPU.", "programs": ["dft", "dft", "PET-MAD-S 1.6.0", "simple-dftd3 1.7"], "r²SCAN+rVV10": {"core_hours": 93.19}, "rev-vdW-DF2": {"core_hours": 6.96}, "optB88-vdW": {"core_hours": 9.24}, "HSE06-D3(BJ)": {"core_hours": 33.44, "card_hours": 0.01}, "ωB97M-V": {"core_hours": 128.76, "card_hours": 0.02}, "searches, and other runs": {"core_hours": 136.33, "card_hours": 0.21}}}